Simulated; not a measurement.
{"material": "amorphous SiO₂/largely crystalline HfO₂ with an oxide layer of Bi, at 3.6×10¹⁴ cations/cm²", "family": "thinner and thicker dipole layers between amorphous silica and largely crystalline hafnia", "design": {"dopant": "Bi", "codopant": null, "share": 50, "cations": 4}, "added_cations_1e14_per_cm2": {"Bi": 3.63}, "method": "Learned potentials made this structure. NEP89 quenched the two films, and PET-MAD relaxed them, and then, with every mass set to 25 u, melted the middle of the stack at 5000 K, held it at 3200 K for 4.5 ps, cooled it to 1400 K in 9 ps and then to 100 K, and relaxed it. r²SCAN at 500 eV (PAW, Γ point, dipole correction) then relaxed it for up to 12 steps, towards 0.12 eV/Å. Atoms tagged 0 stayed where the potentials put them, and those tagged 2 moved as one body. The undoped stacks' and crystalline oxides' values were calculated beforehand in the DFT code, with the same PAW files. A threshold shift is the vacuum step of a blank, which is the same stack with a layer of HfO₂, less this stack's. The blank's layer has as many cations as this one. What HSE06 adds to the blank is taken from a blank with eight. No cell was tested for whether bonds still join the silica to the hafnia.", "check_against_measurements": "At this dose the method failed its check. With La, Al and Y, mean shifts from the blank were 0.165 V off, where predicting no shift gives 0.166, though the three came out in the measured order. From the stack with no layer, which wasn't the check's zero, they were 0.05 V off. The measured values were interpolated or scaled from other doses, and the other elements and quantities are unchecked at this one. No measured shift was compared for Bi.", "limits": "There is no silicon channel, gate metal or fixed charge, and the layer was put at the interface by hand. The potentials have no explicit long-range electrostatics. PET-MAD's energies favour large dipoles more than r²SCAN's do, so it probably exaggerates differences between layers. The slab's free faces can set its gap. The melt's height is fixed by an assumed volume for each oxide, which the added thickness mostly repeats.", "note": "This is one small glass. Its step scatters from glass to glass by 0.6 to 1.2 V, depending on the layer, so only the mean of many is a prediction. A state's shares are as the DFT code divides it among the atoms, and another division would give other shares.", "zero_of_the_shifts": "The blank only adds HfO₂ to HfO₂, which should shift nothing, yet its vacuum step lies 0.21 ± 0.05 V from that of the stack with no layer, for an unknown cause. So the zero of these shifts is unsure by about that much, and those from the blank were mostly more negative than the measured ones.", "threshold_shift_of_all_cells_V": {"mean": -0.483, "standard_error": 0.069, "cells": 128, "mean_from_the_stack_with_no_layer": -0.269}, "r2SCAN": {"vacuum_step_hafnia_less_silica_eV": -1.077, "slab_gap_eV": 3.675, "highest_filled_state_shares": {"O": 0.94, "Si": 0.0, "Hf": 0.05, "Bi": 0.01}, "lowest_empty_state_shares": {"O": 0.43, "Si": 0.02, "Hf": 0.08, "Bi": 0.47}, "threshold_shift_V": -0.802, "largest_force_left_eV_per_angstrom": 0.615, "dopants": {"Bi": {"effective_coordination_number": 3.56, "oxygen_bond_angstrom": 2.181, "share_of_its_oxygens_on_Si": 0.69, "share_of_its_oxygens_on_Hf": 0.46}}, "Si_O_Si_bridges": 40, "oxygens_on_one_Si": 16, "O_O_bonds": 0}, "structure_from_the_learned_potentials": {"cell_angstrom": [10.5, 10.5, 28.0], "elements": "O Si Si O O Si Si O O Si O O O O O O Si Si O O O O O Si O O O O O Si O O Si Si Si O O O O O Si O Si O O Si O Si O O O O O O Si Si Si O Si O Si O O O O O Si Si Si O O O O O Hf O O O O O Hf O Hf O Hf O O O O Hf O O O O O Hf O Hf Hf O Hf O O Hf Hf O O O O Hf O O Hf O O Hf Hf O Hf Hf O Hf Hf O O O Hf O O O O Hf O Hf O O Hf Hf O O O O O O Bi Bi O O O O O Bi Bi O", "tags": "1000100101101101111100110000111110100111001011001001100111001011001001112222122121212212112222211222212112121122122112121111112121122112221111111111111111", "positions_angstrom": [[2.355, 9.625, 14.787], [0.858, 0.258, 6.508], [0.683, 7.931, 6.16], [0.767, 7.976, 7.79], [3.234, 4.967, 12.66], [5.648, 7.048, 6.415], [1.409, 3.101, 6.573], [0.59, 5.299, 12.269], [6.904, 7.275, 5.363], [2.025, 5.042, 11.593], [0.762, 9.916, 12.045], [8.52, 2.298, 8.036], [0.968, 1.511, 10.541], [3.205, 0.664, 11.751], [2.857, 6.079, 7.88], [4.763, 10.358, 13.742], [0.697, 6.832, 15.55], [1.582, 0.847, 11.92], [9.455, 7.906, 11.776], [2.274, 8.508, 9.521], [10.346, 3.455, 6.315], [1.143, 9.414, 5.626], [0.966, 6.531, 17.181], [9.808, 9.419, 11.423], [4.306, 6.373, 5.759], [8.108, 4.556, 6.814], [7.948, 8.412, 7.447], [8.141, 2.042, 5.563], [8.6, 10.436, 11.833], [8.262, 3.047, 9.473], [5.825, 4.947, 12.336], [7.81, 6.059, 13.662], [5.601, 8.169, 10.466], [8.178, 8.204, 5.826], [7.576, 1.199, 12.011], [1.36, 10.481, 8.031], [1.685, 6.778, 5.632], [9.909, 3.553, 9.691], [6.401, 9.199, 9.476], [1.278, 1.541, 13.366], [8.206, 0.493, 6.116], [6.148, 6.028, 7.563], [4.653, 4.803, 13.43], [6.993, 0.261, 7.211], [10.379, 8.209, 15.641], [4.683, 0.087, 12.159], [1.627, 2.932, 8.16], [8.802, 3.104, 6.639], [10.114, 9.424, 9.791], [5.395, 8.51, 7.144], [6.852, 3.969, 9.065], [8.305, 5.163, 11.369], [4.569, 7.245, 9.627], [9.749, 0.4, 6.63], [2.838, 5.842, 6.286], [0.961, 2.914, 9.679], [7.12, 5.939, 12.187], [6.586, 7.268, 11.393], [6.639, 9.308, 7.879], [1.596, 1.596, 5.94], [4.828, 6.745, 16.041], [2.412, 4.269, 6.0], [4.736, 9.102, 11.473], [7.977, 2.224, 10.812], [9.667, 7.594, 5.637], [8.064, 9.692, 5.121], [2.995, 7.026, 9.282], [0.899, 9.18, 8.881], [7.376, 5.182, 8.131], [8.39, 6.159, 8.866], [4.694, 3.448, 14.285], [2.352, 6.256, 10.558], [4.557, 6.546, 21.067], [4.227, 8.296, 22.878], [3.078, 10.046, 22.452], [7.036, 4.796, 22.832], [8.079, 1.865, 17.725], [9.48, 8.299, 22.875], [7.079, 10.05, 20.873], [3.095, 1.409, 15.825], [0.415, 1.296, 21.346], [8.213, 4.486, 18.462], [5.672, 4.796, 21.354], [9.697, 1.04, 15.637], [3.082, 3.046, 22.45], [1.784, 4.802, 22.828], [1.016, 10.238, 17.235], [7.084, 6.54, 20.871], [7.704, 1.801, 13.53], [6.472, 10.142, 18.312], [4.555, 3.046, 21.059], [4.553, 10.049, 21.068], [9.806, 6.55, 21.062], [1.782, 1.296, 22.818], [9.479, 4.802, 22.879], [2.391, 6.31, 18.683], [1.949, 6.748, 14.595], [8.335, 6.547, 22.455], [5.67, 1.298, 21.357], [9.477, 1.292, 22.874], [8.333, 3.047, 22.46], [3.126, 4.439, 18.723], [1.829, 3.05, 20.866], [1.849, 2.945, 18.847], [1.306, 0.685, 15.183], [7.085, 3.047, 20.874], [3.24, 8.062, 18.912], [9.805, 3.05, 21.07], [2.978, 1.36, 18.77], [9.879, 1.054, 17.719], [9.799, 10.046, 21.057], [7.038, 8.296, 22.824], [7.757, 1.91, 15.568], [1.829, 10.044, 20.865], [1.834, 6.546, 20.866], [6.73, 3.12, 18.69], [7.023, 6.428, 18.638], [4.224, 1.301, 22.878], [4.486, 10.356, 15.757], [3.081, 6.545, 22.453], [0.446, 2.952, 17.265], [2.464, 9.894, 18.82], [9.852, 4.77, 17.396], [3.649, 6.093, 16.898], [0.552, 4.833, 19.135], [4.471, 9.993, 17.728], [0.42, 4.8, 21.351], [6.439, 0.262, 16.222], [1.786, 8.298, 22.822], [0.42, 1.361, 19.334], [0.694, 8.436, 19.204], [8.333, 10.046, 22.454], [7.035, 1.301, 22.833], [10.025, 8.388, 17.625], [6.284, 8.287, 19.1], [4.226, 4.792, 22.873], [0.419, 8.3, 21.347], [5.667, 8.298, 21.354], [4.761, 6.061, 14.5], [5.932, 1.304, 19.252], [5.82, 4.863, 19.215], [8.673, 9.824, 17.974], [8.897, 6.784, 17.892], [6.224, 6.605, 16.804], [9.281, 4.52, 13.708], [9.839, 6.276, 10.385], [5.916, 2.964, 16.796], [6.004, 0.884, 11.692], [8.574, 3.686, 15.76], [1.973, 3.777, 10.593], [10.252, 5.514, 15.371], [3.972, 3.512, 16.282], [3.233, 8.06, 13.673], [4.486, 8.274, 15.501]]}, "structure_after_r2SCAN": {"cell_angstrom": [10.5, 10.5, 28.0], "elements": "O Si Si O O Si Si O O Si O O O O O O Si Si O O O O O Si O O O O O Si O O Si Si Si O O O O O Si O Si O O Si O Si O O O O O O Si Si Si O Si O Si O O O O O Si Si Si O O O O O Hf O O O O O Hf O Hf O Hf O O O O Hf O O O O O Hf O Hf Hf O Hf O O Hf Hf O O O O Hf O O Hf O O Hf Hf O Hf Hf O Hf Hf O O O Hf O O O O Hf O Hf O O Hf Hf O O O O O O Bi Bi O O O O O Bi Bi O", "tags": "1000100101101101111100110000111110100111001011001001100111001011001001112222122121212212112222211222212112121122122112121111112121122112221111111111111111", "positions_angstrom": [[2.189, 9.85, 14.741], [0.858, 0.258, 6.508], [0.683, 7.931, 6.16], [0.767, 7.976, 7.79], [3.101, 4.813, 12.62], [5.648, 7.048, 6.415], [1.409, 3.101, 6.573], [0.472, 5.243, 12.15], [6.904, 7.275, 5.363], [1.937, 4.986, 11.541], [0.651, 9.96, 12.056], [8.52, 2.298, 8.036], [0.82, 1.508, 10.481], [3.071, 0.691, 11.66], [2.857, 6.079, 7.88], [4.702, 10.507, 13.601], [0.537, 6.686, 15.245], [1.458, 0.905, 11.871], [9.431, 7.919, 11.757], [2.241, 8.493, 9.561], [10.346, 3.455, 6.315], [1.143, 9.414, 5.626], [0.77, 6.459, 16.891], [9.726, 9.435, 11.382], [4.306, 6.373, 5.759], [8.108, 4.556, 6.814], [7.948, 8.412, 7.447], [8.141, 2.042, 5.563], [8.468, 10.398, 11.712], [8.254, 3.07, 9.451], [5.708, 4.996, 12.088], [7.689, 5.908, 13.576], [5.553, 8.204, 10.444], [8.178, 8.204, 5.826], [7.454, 1.17, 11.867], [1.36, 10.481, 8.031], [1.685, 6.778, 5.632], [9.879, 3.608, 9.645], [6.386, 9.221, 9.47], [1.126, 1.675, 13.265], [8.206, 0.493, 6.116], [6.148, 6.028, 7.563], [4.614, 4.71, 13.229], [6.993, 0.261, 7.211], [10.151, 8.019, 15.288], [4.586, 0.155, 12.021], [1.627, 2.932, 8.16], [8.802, 3.104, 6.639], [10.092, 9.429, 9.765], [5.395, 8.51, 7.144], [6.852, 3.969, 9.065], [8.256, 5.206, 11.261], [4.544, 7.248, 9.616], [9.749, 0.4, 6.63], [2.838, 5.842, 6.286], [0.899, 2.91, 9.639], [7.038, 5.942, 12.08], [6.559, 7.327, 11.366], [6.639, 9.308, 7.879], [1.596, 1.596, 5.94], [4.61, 6.771, 15.731], [2.412, 4.269, 6.0], [4.649, 9.13, 11.414], [7.984, 2.232, 10.772], [9.667, 7.594, 5.637], [8.064, 9.692, 5.121], [2.972, 7.012, 9.285], [0.899, 9.18, 8.881], [7.376, 5.182, 8.131], [8.388, 6.182, 8.825], [4.767, 3.292, 13.982], [2.328, 6.215, 10.538], [4.28, 6.392, 20.747], [3.95, 8.142, 22.558], [2.801, 9.892, 22.132], [6.759, 4.642, 22.511], [7.905, 1.781, 17.523], [9.203, 8.145, 22.555], [6.802, 9.895, 20.552], [3.051, 1.515, 15.726], [0.138, 1.142, 21.025], [7.963, 4.381, 18.215], [5.394, 4.641, 21.033], [9.426, 0.919, 15.425], [2.804, 2.892, 22.129], [1.507, 4.647, 22.508], [0.761, 10.079, 16.985], [6.807, 6.386, 20.55], [7.54, 1.775, 13.374], [6.205, 9.954, 18.082], [4.278, 2.892, 20.739], [4.276, 9.895, 20.747], [9.529, 6.396, 20.742], [1.505, 1.142, 22.498], [9.202, 4.647, 22.558], [2.207, 6.19, 18.367], [1.828, 6.718, 14.344], [8.057, 6.392, 22.135], [5.392, 1.144, 21.036], [9.2, 1.138, 22.553], [8.056, 2.893, 22.14], [2.89, 4.267, 18.309], [1.552, 2.896, 20.545], [1.657, 2.733, 18.488], [1.062, 1.019, 15.163], [6.808, 2.893, 20.554], [3.013, 7.919, 18.757], [9.528, 2.896, 20.75], [2.752, 1.144, 18.624], [9.577, 0.782, 17.485], [9.522, 9.892, 20.737], [6.761, 8.142, 22.504], [7.47, 1.835, 15.396], [1.552, 9.889, 20.544], [1.556, 6.392, 20.545], [6.509, 2.982, 18.435], [6.774, 6.285, 18.342], [3.947, 1.147, 22.557], [4.253, 10.347, 15.548], [2.804, 6.391, 22.133], [0.509, 2.587, 16.723], [2.228, 9.716, 18.541], [9.561, 4.691, 17.106], [3.438, 6.182, 16.655], [0.284, 4.56, 18.738], [4.214, 9.796, 17.477], [0.143, 4.646, 21.03], [6.236, 0.171, 16.062], [1.509, 8.144, 22.502], [0.108, 1.324, 19.011], [0.427, 8.269, 18.887], [8.056, 9.892, 22.134], [6.758, 1.146, 22.512], [9.812, 8.209, 17.267], [6.01, 8.113, 18.873], [3.949, 4.638, 22.552], [0.142, 8.146, 21.027], [5.39, 8.143, 21.033], [4.702, 5.904, 14.351], [5.684, 1.162, 18.943], [5.554, 4.738, 18.882], [8.398, 9.586, 17.702], [8.679, 6.586, 17.497], [5.99, 6.679, 16.554], [9.119, 4.329, 13.475], [9.834, 6.323, 10.34], [5.756, 2.841, 16.526], [5.894, 0.92, 11.456], [8.408, 3.58, 15.568], [1.929, 3.719, 10.558], [10.176, 5.316, 15.082], [3.871, 3.561, 15.94], [2.745, 8.328, 13.431], [4.245, 8.255, 15.094]]}, "run_times": ["melt and quench of 2 cells with the learned potential PET-MAD, 64 runs (154 atoms): 1,754 to 5,091 s each on 4 vCPUs (AMD EPYC, Intel Xeon).", "r²SCAN relaxation, 128 runs (154 atoms): 95 to 1,143 s each on 16 vCPUs (AMD EPYC, Intel Xeon).", "HSE06 single point, 4 runs (154 atoms): 344 to 1,081 s each on 16 vCPUs (AMD EPYC, Intel Xeon)."]}